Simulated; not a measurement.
{"formula": "Mg4RhPtIn2", "space_group": "P-6m2", "property": "Bader charges", "method": {"name": "r²SCAN, with Bader's analysis of the density", "program": "our DFT code", "known_error": "In our tests on over 100 crystals, our DFT code's and VASP's mean charges of an element differed by 0.01 e in the median, and by about 0.3 e at most, in perchlorates, where our DFT code's match a calculation with all the electrons."}, "notes": ["Sites are numbered by element in the order of the structure's list, and are given only where an element's atoms differ by 0.05 e or more.", "A Bader charge is not an oxidation state: in a salt it's usually smaller, and in an alloy it also counts how the atoms share the space.", "Our own script averages the atoms' charges, and gives any maximum of the density on a bond between two like atoms of a non-metal or metalloid to those atoms.", "Electrons between the atoms, as in an electride, count as an atom's unless the density has a maximum there.", "The values leave out spin–orbit coupling."], "values": {"mean_charges_e": {"Mg": 1.5, "Rh": -2.79, "Pt": -2.93, "In": -0.15}, "charges_of_unlike_sites_e": {"In1": -0.31, "In2": 0.01}, "mean_basin_volumes_Å3": {"Mg": 7.0, "Rh": 37.5, "Pt": 38.9, "In": 25.5}}, "structure": {"cell": {"a": 4.625, "c": 8.39}, "sites": [["Mg", "2g", 0, 0, 0.325], ["Mg", "2h", "1/3", "2/3", 0.1708], ["Rh", "1a", 0, 0, 0], ["Pt", "1d", "1/3", "2/3", 0.5], ["In", "1e", "2/3", "1/3", 0], ["In", "1f", "2/3", "1/3", 0.5]], "relaxed_in": "r²SCAN", "starting_structure": "a calculated one from the Open Quantum Materials Database"}, "ground_state": {"method": "r²SCAN", "program": "our DFT code", "energy_above_hull_meV_per_atom": 23, "magnetic_order": "none"}, "run_times": {"this_property": ["Our DFT code, r²SCAN single point with Bader charges (8 atoms, 726 k-points): 23 s on 4 vCPUs (AMD EPYC)."]}}